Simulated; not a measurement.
{"formula": "Fe2MnGa", "space_group": "Fm-3m", "property": "relaxed structure and ground state", "method": {"name": "MS2", "program": "VASP 6.6.1", "in_general": "The crystal is relaxed with density functional theory in VASP, a plane-wave PAW code, using MS2, a meta-GGA functional, with spin. DFT starts from a learned potential's guess (PET-MAD or PET-OMat) where that lies near the starting structure, and from the starting structure too where the guess goes far. A few collinear magnetic orders are tried wherever a moment survives, and the relaxation keeps the starting symmetry unless such an order lowers it. All this is at 0 K, for perfectly ordered crystals, without zero-point energy, spin–orbit coupling, a Hubbard U or long-range dispersion forces. VASP gives the energies, forces and stresses, and our own optimiser moves the atoms and the cell, with the stress corrected for the finite cutoff. In our tests, runs on one structure settled in states up to 0.17 eV per atom apart, and volumes were up to 8% too small.", "caveats": ["In our tests on magnetic metals, MS2's runs in VASP on one structure settled in states up to 0.17 eV per atom apart."]}, "values": {"volume_Å3_per_atom": 11.43, "density_g_per_cm3": 8.59, "formation_energy_eV_per_atom": -0.157, "band_gap_eV": 0.0, "magnetic_order": "ferrimagnetic", "net_spin_moment_μB_per_formula_unit": 2.05, "largest_atomic_spin_moment_μB": 2.11}, "structure": {"cell": {"a": 5.675}, "sites": [["Fe", "8c", 0.25, 0.25, 0.25], ["Mn", "4a", 0, 0, 0], ["Ga", "4b", 0.5, 0.5, 0.5]], "relaxed_in": "MS2", "starting_structure": "a calculated one from the Materials Project", "before_relaxation": {"space_group": "Fm-3m", "cell": {"a": 5.693}, "sites": [["Fe", "8c", 0.25, 0.25, 0.25], ["Mn", "4a", 0, 0, 0], ["Ga", "4b", 0.5, 0.5, 0.5]]}}, "notes_on_the_results": {"notes": ["Relaxed Fe₂MnGa: space group Fm-3m, 4 atoms in the primitive cell, 11.43 Å³ per atom, 8.59 g/cm³", "Neighbours: Fe has 4 Mn at 2.46 Å, 4 Ga at 2.46 Å and 6 Fe at 2.84 Å. Mn has 8 Fe at 2.46 Å and 6 Ga at 2.84 Å. Ga has 8 Fe at 2.46 Å and 6 Mn at 2.84 Å.", "Formation energy: −0.157 eV per atom, from ferromagnetic bcc Fe (space group Im-3m), antiferromagnetic distorted δ-Mn (space group I4/mmm, not its usual form) and α-Ga (space group Cmce).", "Magnetism: undecided, since most of the net moment is that of Mn spins, alone or in chains or layers, on which the other spins' couplings largely cancel, and no order was obtained that differs only in that these alternate. The results here are for the one that ends lowest, which is ferrimagnetic, with a net moment of 2.05 μB per formula unit (μ₀M = 0.522 T). Spins are opposed in half of the Fe–Mn pairs at 2.46 Å and in all of the Fe–Fe pairs at 2.84 Å. The moments within atomic spheres, whose radii are about 0.4 of each atom's shortest bond and so grow with it, are Fe 1.09 and −1.22; Mn 2.11 μB.", "This is the lowest state found from 14 collinear starts (one more did not converge). On the structure relaxed from parallel spins, rougher runs with fewer k-points give the states these energies in meV per Fe or Mn atom, by the share of pairs that are opposed: this order (half of Fe–Mn at 2.46 Å and all of Fe–Fe at 2.84 Å), −165; half of Fe–Mn at 2.46 Å and half of Fe–Fe at 2.84 Å (0.8 μB on Fe), −122; half of Fe–Mn at 2.46 Å and 1/3 of Fe–Fe at 2.84 Å (0.6 μB on Fe), −119; parallel (1.7 μB on Fe and 0.9 μB on Mn), 0. With each relaxed and with the full k-points, this state lies 48 meV per Fe or Mn atom below parallel spins. The list leaves out further states, from −111 up.", "Band gap (MS2): none, so it is a metal. The density of states at the Fermi level, averaged over about 0.1 eV, is 0.42 per eV per atom. Its spin polarisation is 67%, in favour of the majority spin."]}, "run_times": {"this_calculation": ["The learned potential PET-OMat, first guess at the structure, which DFT may not use (4 atoms): 9 s on 4 vCPUs (AMD EPYC).", "VASP, MS2 single point, 20 runs: from 60 s (4 atoms, 8×8×8 k-mesh, light settings) to 3.0 h (8 atoms, 256 k-points, spin-polarised, light settings) on 4 vCPUs, summing to 10 h.", "The learned potential PET-OMat, finite-difference Hessian to precondition DFT's relaxation, 8 runs: from 7 s to 15 s (both of those: 4 atoms) on 4 vCPUs (AMD EPYC), summing to 77 s.", "VASP, MS2 relaxation, 7 runs (spin-polarised): from 5.1 min (4 atoms, 432 k-points, 4 steps) to 31 min (8 atoms, 216 k-points, 5 steps) on 16 vCPUs, summing to 2.0 h.", "VASP, MS2 relaxation (4 atoms, 6×6×6 k-mesh, spin-polarised, 4 steps): 10 min on 4 vCPUs (AMD EPYC).", "VASP, MS2 single point, with its SCF unconverged, 2 runs (8 atoms, 256 k-points, spin-polarised, light settings): 4.0 to 4.2 h each on 4 vCPUs (AMD EPYC).", "VASP, check of an input that wasn't run, unfinished: 2 s on 4 vCPUs (AMD EPYC).", "VASP, MS2 single point with band energies (4 atoms, 13×13×13 k-mesh, bands at 96 k-points, spin-polarised): 7.8 min on 16 vCPUs (AMD EPYC).", "Together these used 107 vCPU-hours."]}}